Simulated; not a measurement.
{"formula": "Ba2Zn4SnSi3", "space_group": "P-4m2", "property": "Mössbauer parameters", "of": {"nucleus": "119Sn"}, "method": {"name": "r²SCAN", "program": "dft", "known_error": "In our tests its isomer shifts missed 27 measured ones by 0.12 mm/s on average, and its splittings were typically a quarter off, and too large for tin(II)."}, "notes": ["The parameters are for atoms at rest. Velocities are for the γ ray of 23.87 keV. The splitting has the sign of eQVzz, for the excited level's tabulated quadrupole moment Q of −132 mb (Stone, IAEA, INDC(NDS)-0833, 2021).", "The isomer shift is against CaSnO₃ or SnO₂, from the density at the nucleus by a straight line that is fitted to the measured shifts of 27 sites. How well it ranks similar crystals hasn't been tested.", "Spin–orbit coupling is left out, which can move the gradients at and beside Sn. In our tests it moved some heavy elements' by next to nothing, and Bi's in Bi₂Se₃ by over half."], "structure": {"cell": {"a": 4.503, "c": 10.714}, "sites": [["Ba", "2g", 0, 0.5, 0.238], ["Zn", "1a", 0, 0, 0], ["Zn", "1b", 0.5, 0.5, 0], ["Zn", "2g", 0, 0.5, 0.6426], ["Sn", "1c", 0.5, 0.5, 0.5], ["Si", "1d", 0, 0, 0.5], ["Si", "2g", 0, 0.5, 0.8758]], "relaxed_in": "r²SCAN", "starting_structure": "a calculated one from the Alexandria database"}, "values": {"sites": {"Sn": {"isomer_shift_mm_per_s": 2.17, "quadrupole_splitting_mm_per_s": 1.89, "Vzz_1e21_V_per_m2": -22.8, "asymmetry": 0, "Vzz_axis": "along c"}}}, "ground_state": {"method": "r²SCAN", "program": "dft", "energy_above_hull_meV_per_atom": 45, "magnetic_order": "none"}, "notes_on_the_results": {"notes": ["By Löwdin's projections, Sn's valence shell holds 1.54 s and 3.07 p electrons, of which the p orbital along the axis of Vzz holds 1.22 electrons, and the two across it 0.92 each on average. These counts move charge from anions to cations, so they compare only between sites with like neighbours, and to about 0.03 electron. In our tests such counts followed large changes of a gradient, but not always those of about 10%. In a few test crystals an s electron was worth about +3.6 mm/s of shift, and a p electron −0.4."]}, "run_times": {"this_property": ["r²SCAN single point with electric field gradients (10 atoms, 1,960 k-points): 26 s on 16 vCPUs (AMD EPYC).", "r²SCAN single point with electric field gradients (10 atoms, 800 k-points): 51 s on 4 vCPUs (Intel Xeon).", "r²SCAN single point (10 atoms, 384 k-points): 47 s on 4 vCPUs (Intel Xeon).", "Together these used 13 vCPU-minutes."]}}